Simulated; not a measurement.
{"formula": "Ba2Fe3F10", "space_group": "P2_1/c", "property": "a calculation that gave no result", "of": {"calculation": "a slab", "settings": {"faces": 3, "most_electrons": 3000, "hybrid_electrons": 1650, "states": true, "thickness": 12, "hybrid": true}, "face": "(1 0 0)", "cut": "1 of 2"}, "method": {"name": "a slab, for the crystal as relaxed in r²SCAN+U (U = 2.5 eV on Fe)", "program": "dft"}, "notes": ["The remaining notes are on the crystal's structure and ground state.", "In our tests on five chlorides and bromides, the gap in r²SCAN with a U was up to 1.5 eV too narrow. We have tested no fluoride, whose gap may be several eV too narrow.", "r²SCAN+U can choose the wrong magnetic order, or give one to a crystal that really has none."], "caution": "Some of these results are doubtful; see the notes after them.", "structure": {"cell": {"a": 7.893, "b": 6.265, "c": 18.545, "beta": 111.46}, "sites": [["Ba", "4e", 0.188, 0.0022, 0.284], ["Ba", "4e", 0.2165, 0.0172, 0.613], ["Fe", "4e", 0.0413, 0.007, 0.9226], ["Fe", "4e", 0.482, 0.0074, 0.822], ["Fe", "4e", 0.4925, 0.7426, 0.9988], ["F", "4e", 0.0068, 0.752, 0.6587], ["F", "4e", 0.0159, 0.7212, 0.507], ["F", "4e", 0.0459, 0.7242, 0.3508], ["F", "4e", 0.2246, 0.072, 0.7629], ["F", "4e", 0.2498, 0.0502, 0.1389], ["F", "4e", 0.3058, 0.0078, 0.482], ["F", "4e", 0.318, 0.0079, 0.9779], ["F", "4e", 0.4456, 0.7439, 0.2405], ["F", "4e", 0.4665, 0.737, 0.8865], ["F", "4e", 0.4876, 0.2227, 0.3898]], "relaxed_in": "r²SCAN+U (U = 2.5 eV on Fe)", "starting_structure": "a calculated one from the Materials Project"}, "ground_state": {"method": "r²SCAN+U", "program": "dft", "energy_above_hull_meV_per_atom": 0, "magnetic_order": "antiferromagnetic"}, "notes_on_the_results": {"notes": ["Those differ slightly, which adds to the error of any difference between the runs, and can by itself fail a check.", "The slab of (1 0 0) gave no values. A run needed more time or memory than it was given."]}, "run_times": {"this_calculation": ["The learned potential PET-OMat, first guess at the structure, which DFT may not use (120 atoms): 15 s on 4 vCPUs (Intel Xeon).", "The learned potential PET-OMat, screening and relaxations of candidate slabs, 6 runs: from 8 s (at most 96 atoms) to 4.0 min (at most 200 atoms, 3 faces) on 16 vCPUs, summing to 10 min.", "r²SCAN+U relaxation in a fixed cell, 4 runs (120 atoms, spin-polarised): from 15 min (16 k-points, 6 steps) to 33 min (6 k-points, cell with vacuum, 13 steps) on 16 vCPUs, summing to 86 min.", "r²SCAN+U single point, 5 runs (120 atoms, spin-polarised): from 2.9 min (16 k-points) to 13 min (8 k-points, cell with vacuum) on 16 vCPUs, summing to 30 min.", "r²SCAN+U relaxation in a fixed cell, with its SCF unconverged (120 atoms, 3 k-points, spin-polarised, cell with vacuum): 43 min on 16 vCPUs (AMD EPYC).", "r²SCAN+U relaxation in a fixed cell (120 atoms, 3 k-points, spin-polarised, cell with vacuum, 11 steps): 6.8 h on 32 vCPUs (Intel Xeon).", "r²SCAN+U single point, with its SCF unconverged, 4 runs (240 atoms, 8 k-points, spin-polarised, cell with vacuum): 2.7 to 14 h each on 32 vCPUs, summing to 34 h.", "r²SCAN+U single point, out of memory, 2 runs (240 atoms, 8 k-points, spin-polarised, cell with vacuum): 34 to 51 s each on 32 vCPUs (AMD EPYC).", "r²SCAN+U single point with band energies, 2 runs (120 atoms, bands at 1 k-point, spin-polarised): 59 s (4 k-points) and 82 s (8 k-points) on 16 vCPUs (AMD EPYC).", "HSE06 single point with band energies (120 atoms, 4 k-points, bands at 1 k-point, spin-polarised): 4.5 min on 32 vCPUs (AMD EPYC).", "Together these used 1362 vCPU-hours."]}}